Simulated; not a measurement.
{"subject": "β-Ga₂O₃ with Br on 5.56% of the O sites (3.2×10²¹ cm⁻³)", "series": ["Dopants on 5.56% of the O sites of β-Ga₂O₃ (3.2×10²¹ cm⁻³)", "Br on O in β-Ga₂O₃"], "host": {"name": "β-Ga₂O₃", "space_group": "C2/m", "conventional_vectors_ang": {"a": [12.256, 0.0, 0.005], "b": [0.0, 3.04, 0.0], "c": [-1.389, 0.0, 5.641]}, "about": "Its lattice was relaxed beforehand in our DFT code, with r²SCAN.", "conduction_edge_at": "Γ", "valence_edge_at": "a point 0.70 Å⁻¹ from Γ"}, "cell": {"about": "One neutral dopant in a periodic cell with the undoped lattice, so the dopants form an ordered array, all of them substitutional, with no pairs, clusters or compensating defects. It doesn't show whether so much can be dissolved, or how much of it would be active in a real sample. In particular, one neutral dopant can't form a negative DX centre by taking another's electron.", "formula": "Ga12O17Br", "nearest_dopants_apart_ang": 5.8, "vectors_ang": [[-1.389, 0.0, 5.641], [6.128, 4.56, 0.002], [-6.128, 4.56, -0.002]]}, "structure": {"method": "r²SCAN in VASP 6.6.1 (our patched build), on a k-mesh of 4×4×4, shifted off Γ, with our own optimiser. PBEsol first relaxed 8 starts with no symmetry in a cell of 60 atoms: the dopant on each of the 3 distinct sites, and on the best one or two, with its neighbours moved out or in, with a bond broken in either of two ways, and shaken. r²SCAN then relaxed the lowest few there, each with the symmetry that it nearly had, and the best once more with no symmetry and a bond stretched. The lowest, and up to three others that might be lower at this concentration, were then relaxed in this cell. A form with less symmetry is taken only if it's lower by about 0.03 eV. In r²SCAN, a dopant whose valence differs from the replaced atom's began with a moment, and unless one is given lost it, or was lower without it. A hybrid's own relaxation, which wasn't run, might trap a carrier that this leaves free.", "site": "O 4i, beside 3 Ga (1 of them tetrahedral)", "point_group": "m", "keeps_the_site's_symmetry": true, "dopant's_move_ang": 0.51, "bonds_ang": ["Ga 2.422", "Ga 2.422", "Ga 2.447"], "the_replaced_atom's_bonds_ang": ["Ga 1.836", "Ga 1.945", "Ga 1.945"], "atoms_near_the_dopant_ang": ["Br 0.000 0.000 0.000", "Ga -0.691 1.656 1.627", "Ga -0.691 -1.656 1.627", "Ga -1.106 0.000 -2.182", "O 2.142 1.527 -0.854", "O 2.142 -1.527 -0.854", "O -0.791 0.000 2.765"]}, "lattice_strain": {"method": "r²SCAN in VASP 6.6.1 (our patched build): the doped cell's stress, less the undoped cell's and corrected for the plane waves' cutoff and the forces left on its atoms, over the host's stiffness. This is the strain that would free the cell, to first order, averaged over the dopant's orientations. It includes the free carriers' own effect. The bands below are at the undoped lattice, and the gap's further change is the undoped host's under this strain, in r²SCAN.", "known_error": "Against measured lattices, for 17 dopants in Si, Ge, diamond, GaAs, GaSb and two oxides, the median error in the strain over the dopants' density was 0.25 Å³, or 9%, with every sign right, which passed our check. In those oxides, Nb's in SrTiO₃ was 1% too large, and Sn's in In₂O₃ 37% too small. It has no layered host.", "mean_linear_strain_percent": 2.081, "by_axis_percent": {"along a": 2.46, "along b": 1.806, "normal to a and b": 1.976}, "linear_strain_over_the_dopants'_density_ang3": 6.56, "gap's_further_change_eV": -0.502}, "bands": {"method": "Each method is a self-consistent run in VASP 6.6.1 (our patched build) on the structure above, with a Gaussian smearing of 0.08 eV and no spin–orbit coupling. Our own script unfolds its orbitals by projecting them on the host's Bloch states. A doped cell's band edge is where most of the weight of the host's edge state has gone, so the dopant's own states may lie in the gap beyond it. Where the dopant splits degenerate states, an edge or valley is the mean of those that fold onto one k-point of the cell. Changes are from the same cell with no dopant, and an edge's own shift is against the mean potential at the cores of the host's atoms beyond the dopant's neighbours. A share on an atom is that of the weight within all the atoms' spheres. Carriers count as free where over half of their orbital (or 35%, if that gives a whole number of them) lies on the host's few states nearest the edge, or nearly all on its nearest dozen, and the edge itself holds some. Two filled orbitals that share one such state evenly count as one. The plane waves reach 430 eV, with the PAW files Br_GW, Ga_d_GW and O_GW. The undoped host's Fermi surface for that many carriers comes from fine k-meshes of its primitive cell, in the same method, at 0 K, and gives the rigid bands' values. The unfolded band's shift and slope at one pair of k-points then give the values with the dopant, and those with the same carriers in a uniform background in its place. Those points lie away from the array's Bragg planes, on HSE06's surface for the nearest of 0.5, 1, 2 or 3 carriers in the cell. An ordered array also slows an orbital just by mixing in the host's states that it folds nearby, as a random alloy wouldn't. So the slope is divided by that which the same mixture of up to 14 of the nearest would have in the rigid bands. The Fermi level and the edges keep the array's repulsion between those states, except among nearly level ones, whose mean is taken. The optical mass is ne²/ε₀ωp², with ωp unscreened, so a measured plasma edge lies lower by about √ε∞. It has no enhancement by phonons. None of these functionals has the carriers' dynamical screening, which narrows a real doped crystal's gap, and only the hybrid has part of their exchange. The absorption edge is the lowest vertical transition that the carriers don't block, whether or not it's allowed, with no excitons or band tails. The band that holds no carriers is taken to shift as its edge does. The array folds host states near the conduction edge onto each other, and the dopant's self-consistent potential mixes them. The scattering potential is the root-mean-square matrix element between those that first become nearly level, about 1.74 eV from the edge and 0.87 Å⁻¹ apart, times the cell's volume. Where a second band is nearly level at the same wavevector, the mean includes the element with it too, which may be zero by symmetry. In the Born approximation the rate of scattering between them goes as its square. It isn't a mobility, and says nothing of scattering between other states. It's left out where the dopant mixes them strongly with further levels. Levels are from the doped cell's valence edge, and their ranges are over the k-points that were run. The dopant's own are the states with over a quarter of their weight on it, within the energies that were looked at.", "known_error": "The masses missed our check against measured plasma energies: for 10 pairs of host and dopant, HSE06's median error was 32%, and the meta-GGAs' 19 to 34%. In HSE06, Mo in In₂O₃ got no mass, and counts as a miss. P in Ge was within 1%, Sn in In₂O₃ about 10% too light, C in GaAs 45% too heavy, and Nb in SrTiO₃ 65% too light. Two labs' masses for Al in ZnO themselves differ by a factor of 1.8. The rise of the absorption edge, or of the Fermi level over the valence edge, missed our check: for 10 donors in oxides and GaN, HSE06's was always above the measured one, by a median of 0.24 eV, or 82%, and the meta-GGAs' by 0.23 to 0.29 eV. It had the right order in 39 of the 41 pairs of one lab's samples that differ by over 0.05 eV. The gap's narrowing by carriers missed our check: for Si in β-Ga₂O₃ and Zn in GaAs, HSE06 gave only about 12% of that inferred from measurements, and the meta-GGAs about 5%. In our tests on F in ZnO and Al in Si, a cutoff of 620 eV with finer grids moved the meta-GGAs' change of gap, Fermi level and mass by at most 1%. For Al in 54 atoms of Si, a finer k-mesh moved HSE06's by 3%, 1% and under 1%. The array's shape matters. For 147 dopants in two shapes of cell, scaled to one concentration, r²SCAN's change of gap differed by a median of 0.012 eV (28% of it), and for one in ten by over 0.04 eV, or more than its own size. Between two shapes of cell, for 120 donors and acceptors in r²SCAN, the dopant's effect on the Fermi level differed by a median of 0.006 eV (2% of its depth), and for one in ten by over 0.04 eV (9%). Its effect on the mass differed by under 4% of the mass for nine in ten.", "HSE06, a screened hybrid": {"k_mesh": "3×3×3, through Γ", "spin": "It was run without spin.", "outcome": "Each dopant gives 1 free electron to the host's conduction band, or 3.2×10²¹ cm⁻³.", "undoped_gap_eV": 4.151, "gap_change_eV": -0.669, "conduction_edge": {"shift_eV": -0.288, "weight_kept_percent": 91, "on_the_dopant_percent": 2.0}, "valence_edge": {"shift_eV": 0.382, "weight_kept_percent": 54, "on_the_dopant_percent": 30.0, "split_between": [{"shift_eV": -0.352, "weight_percent": 21}, {"shift_eV": -0.277, "weight_percent": 11}, {"shift_eV": 0.382, "weight_percent": 54}]}, "free_electrons": {"with_the_dopant": {"fermi_level_above_the_conduction_edge_eV": 1.877, "fermi_level_above_the_valence_edge_eV": 5.358, "absorption_edge's_rise_eV": 1.23, "optical_mass_in_electron_masses": 0.591, "unscreened_plasma_energy_eV": 2.72}, "undoped_in_a_uniform_background": {"gap_change_eV": -0.297, "fermi_level_above_the_conduction_edge_eV": 2.039, "absorption_edge's_rise_eV": 1.765, "optical_mass_in_electron_masses": 0.538, "unscreened_plasma_energy_eV": 2.85}, "undoped_with_rigid_bands": {"fermi_level_above_the_conduction_edge_eV": 1.933, "absorption_edge's_rise_eV": 1.955, "optical_mass_in_electron_masses": 0.563, "optical_mass_by_axis": {"along a": 0.589, "along b": 0.556, "normal to a and b": 0.545}, "unscreened_plasma_energy_eV": 2.79, "states_at_the_fermi_level_per_eV_cm3": 3.4e+21}}, "band_at_the_fermi_surface": {"slope_over_the_undoped_band's": 0.95, "with_only_the_seven_nearest_put_down_to_the_array": 0.9, "with_the_array's_own_slowing": 0.84, "weight_kept_percent": 75, "on_the_dopant_percent": 2.2, "mostly_in_its_shell": "p", "on_the_replaced_atom_when_undoped_percent": 3.2}, "scattering_potential_for_electrons_eV_ang3": 60.0, "dopant's_own_levels": [{"shell": "p", "lies": "in the valence band", "mean_eV": -0.16, "range_eV": [-0.39, -0.05], "filled_percent": 100, "on_the_dopant_percent": 32}], "energies_looked_at_eV": [-1.5, 7.0]}, "r²SCAN, a meta-GGA": {"k_mesh": "6×6×6, shifted off Γ", "spin": "It was run without spin.", "outcome": "Each dopant gives 1 free electron to the host's conduction band, or 3.2×10²¹ cm⁻³.", "undoped_gap_eV": 2.965, "gap_change_eV": -0.287, "conduction_edge": {"shift_eV": -0.026, "weight_kept_percent": 91, "on_the_dopant_percent": 1.9}, "valence_edge": {"shift_eV": 0.261, "weight_kept_percent": 63, "on_the_dopant_percent": 23.0, "split_between": [{"shift_eV": -0.388, "weight_percent": 9}, {"shift_eV": -0.328, "weight_percent": 14}, {"shift_eV": 0.261, "weight_percent": 63}]}, "free_electrons": {"with_the_dopant": {"fermi_level_above_the_conduction_edge_eV": 1.757, "fermi_level_above_the_valence_edge_eV": 4.435, "absorption_edge's_rise_eV": 1.481, "optical_mass_in_electron_masses": 0.655, "unscreened_plasma_energy_eV": 2.58}, "undoped_in_a_uniform_background": {"gap_change_eV": -0.043, "fermi_level_above_the_conduction_edge_eV": 1.909, "absorption_edge's_rise_eV": 1.877, "optical_mass_in_electron_masses": 0.59, "unscreened_plasma_energy_eV": 2.72}, "undoped_with_rigid_bands": {"fermi_level_above_the_conduction_edge_eV": 1.895, "absorption_edge's_rise_eV": 1.907, "optical_mass_in_electron_masses": 0.592, "optical_mass_by_axis": {"along a": 0.623, "along b": 0.583, "normal to a and b": 0.573}, "unscreened_plasma_energy_eV": 2.72, "states_at_the_fermi_level_per_eV_cm3": 3.6e+21}, "rigid_bands'_change_with_spin_orbit_coupling": {"fermi_level's_depth_eV": 0.0, "optical_mass_percent": 0}}, "band_at_the_fermi_surface": {"slope_over_the_undoped_band's": 0.9, "with_only_the_seven_nearest_put_down_to_the_array": 0.86, "with_the_array's_own_slowing": 0.8, "weight_kept_percent": 75, "on_the_dopant_percent": 2.2, "mostly_in_its_shell": "p", "on_the_replaced_atom_when_undoped_percent": 3.3}, "scattering_potential_for_electrons_eV_ang3": 47.0}, "TASK, a meta-GGA made for band gaps": {"k_mesh": "6×6×6, shifted off Γ", "spin": "It was run without spin.", "outcome": "Each dopant gives 1 free electron to the host's conduction band, or 3.2×10²¹ cm⁻³.", "undoped_gap_eV": 4.06, "gap_change_eV": -0.422, "conduction_edge": {"shift_eV": -0.136, "weight_kept_percent": 90, "on_the_dopant_percent": 1.7}, "valence_edge": {"shift_eV": 0.287, "weight_kept_percent": 62, "on_the_dopant_percent": 23.0, "split_between": [{"shift_eV": -0.381, "weight_percent": 15}, {"shift_eV": -0.336, "weight_percent": 10}, {"shift_eV": 0.287, "weight_percent": 62}]}, "free_electrons": {"with_the_dopant": {"fermi_level_above_the_conduction_edge_eV": 1.637, "fermi_level_above_the_valence_edge_eV": 5.275, "absorption_edge's_rise_eV": 1.219, "optical_mass_in_electron_masses": 0.68, "unscreened_plasma_energy_eV": 2.54}, "undoped_in_a_uniform_background": {"gap_change_eV": -0.112, "fermi_level_above_the_conduction_edge_eV": 1.837, "absorption_edge's_rise_eV": 1.73, "optical_mass_in_electron_masses": 0.592, "unscreened_plasma_energy_eV": 2.72}, "undoped_with_rigid_bands": {"fermi_level_above_the_conduction_edge_eV": 1.813, "absorption_edge's_rise_eV": 1.818, "optical_mass_in_electron_masses": 0.596, "optical_mass_by_axis": {"along a": 0.646, "along b": 0.576, "normal to a and b": 0.571}, "unscreened_plasma_energy_eV": 2.71, "states_at_the_fermi_level_per_eV_cm3": 3.6e+21}}, "band_at_the_fermi_surface": {"slope_over_the_undoped_band's": 0.88, "with_only_the_seven_nearest_put_down_to_the_array": 0.82, "with_the_array's_own_slowing": 0.75, "weight_kept_percent": 70, "on_the_dopant_percent": 1.9, "mostly_in_its_shell": "p", "on_the_replaced_atom_when_undoped_percent": 3.0}, "scattering_potential_for_electrons_eV_ang3": 61.0, "notes": ["The mass with the dopant is rough, and may change much with the cell, since the band keeps only 70% of its weight at the sampled k-points."]}, "LAK, a meta-GGA made for gaps and bonding": {"k_mesh": "6×6×6, shifted off Γ", "spin": "It was run without spin.", "outcome": "Each dopant gives 1 free electron to the host's conduction band, or 3.2×10²¹ cm⁻³.", "undoped_gap_eV": 3.246, "gap_change_eV": -0.233, "conduction_edge": {"shift_eV": -0.001, "weight_kept_percent": 91, "on_the_dopant_percent": 1.8}, "valence_edge": {"shift_eV": 0.232, "weight_kept_percent": 65, "on_the_dopant_percent": 21.0, "split_between": [{"shift_eV": -0.346, "weight_percent": 15}, {"shift_eV": 0.232, "weight_percent": 65}]}, "free_electrons": {"with_the_dopant": {"fermi_level_above_the_conduction_edge_eV": 1.729, "fermi_level_above_the_valence_edge_eV": 4.742, "absorption_edge's_rise_eV": 1.505, "optical_mass_in_electron_masses": 0.649, "unscreened_plasma_energy_eV": 2.6}, "undoped_in_a_uniform_background": {"gap_change_eV": -0.023, "fermi_level_above_the_conduction_edge_eV": 1.889, "absorption_edge's_rise_eV": 1.876, "optical_mass_in_electron_masses": 0.584, "unscreened_plasma_energy_eV": 2.74}, "undoped_with_rigid_bands": {"fermi_level_above_the_conduction_edge_eV": 1.88, "absorption_edge's_rise_eV": 1.889, "optical_mass_in_electron_masses": 0.585, "optical_mass_by_axis": {"along a": 0.612, "along b": 0.577, "normal to a and b": 0.569}, "unscreened_plasma_energy_eV": 2.73, "states_at_the_fermi_level_per_eV_cm3": 3.6e+21}}, "band_at_the_fermi_surface": {"slope_over_the_undoped_band's": 0.9, "with_only_the_seven_nearest_put_down_to_the_array": 0.86, "with_the_array's_own_slowing": 0.8, "weight_kept_percent": 74, "on_the_dopant_percent": 2.0, "mostly_in_its_shell": "p", "on_the_replaced_atom_when_undoped_percent": 3.2}, "scattering_potential_for_electrons_eV_ang3": 49.0}, "agreement": "The methods agree on the number of free carriers. At the undoped lattice the gap narrows in HSE06, r²SCAN, TASK and LAK. Against the rigid bands', the optical mass changes by no more than 8% in HSE06, and rises in r²SCAN, TASK and LAK. That difference may be due to the correction for the array, rather than to the functionals."}, "repeat_in_a_second_code": {"method": "This case was drawn to be run in PBEsol in both VASP and Quantum ESPRESSO 7.5 (PseudoDojo's norm-conserving potentials, at 90 Ry), on the same structure and k-points. That tests the programs and potentials, and not the functional or our unfolding, since both take VASP's weights. Nor are these strains predictions, as the atoms aren't at rest in PBEsol.", "gap_change_eV": {"VASP": -0.256, "Quantum ESPRESSO": -0.257, "difference_percent": 0}, "conduction_band's_slope_over_the_undoped_one's": {"VASP": 0.908, "Quantum ESPRESSO": 0.912, "difference_percent": 0}, "scattering_potential_for_electrons_eV_ang3": {"VASP": 41, "Quantum ESPRESSO": 40, "difference_percent": -2}, "linear_strain_over_the_dopants'_density_ang3": {"VASP": 6.13, "Quantum ESPRESSO": 6.11, "difference_percent": 0}}, "run_times": ["PBEsol bands of the doped cell in Quantum ESPRESSO (30 atoms): 163 s on 32 vCPUs (AMD EPYC).", "PBEsol bands of the undoped cell in Quantum ESPRESSO (30 atoms): 156 s on 32 vCPUs (AMD EPYC)."]}